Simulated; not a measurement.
{"formula": "Mg2(Se2O5)(SeO3)", "space_group": "P-1", "property": "spin–orbit splittings at the band edges", "method": {"name": "r²SCAN with spin–orbit coupling", "program": "dft", "known_error": "In our tests on 11 semiconductors with no atom heavier than tellurium, r²SCAN's split-off energies were typically 5% under the measured ones (in Carrier and Wei, arXiv:cond-mat/0403409), while its gaps are usually too narrow, and its spin splittings have had only one test against measurement (Sakano et al., arXiv:1205.3005)."}, "notes": ["The bands, and so the gap, were made self-consistent with spin–orbit coupling, with no atom moved.", "The crystal has an inversion, which with time reversal keeps every level twofold, so no band's spins are split.", "The remaining notes are on the crystal's structure and ground state.", "The gap in r²SCAN is typically 20 to 30% too narrow, by our tests."], "caution": "The crystal's structure or ground state is in some doubt; see the notes after the results.", "values": {"r²SCAN_gap_without_the_coupling_eV": 4.23, "r²SCAN_gap_with_the_coupling_eV": 4.23, "valence_top_at": "Γ", "conduction_bottom_at": "Γ", "valence_spin_splitting_meV": 0, "valence_spin_splitting_coefficient_α_eV_Å": 0, "conduction_spin_splitting_meV": 0, "conduction_spin_splitting_coefficient_α_eV_Å": 0}, "structure": {"cell": {"a": 5.707, "b": 8.002, "c": 7.457, "alpha": 92.53, "beta": 91.36, "gamma": 87.72}, "sites": [["Mg", "2i", 0.1673, 0.3202, 0.012], ["Mg", "2i", 0.1768, 0.5427, 0.6588], ["Se", "2i", 0.3025, 0.1906, 0.4138], ["Se", "2i", 0.1825, 0.9297, 0.7534], ["Se", "2i", 0.3359, 0.6815, 0.2343], ["O", "2i", 0.1115, 0.0241, 0.3336], ["O", "2i", 0.1059, 0.3394, 0.4886], ["O", "2i", 0.106, 0.5543, 0.1596], ["O", "2i", 0.1266, 0.7457, 0.8461], ["O", "2i", 0.1972, 0.0777, 0.9118], ["O", "2i", 0.4024, 0.4144, 0.8322], ["O", "2i", 0.3885, 0.2546, 0.2188], ["O", "2i", 0.3597, 0.6432, 0.4548]], "relaxed_in": "r²SCAN", "starting_structure": "a guess, made by putting other elements into another crystal's structure, and relaxing or resizing it with learned potentials"}, "ground_state": {"method": "r²SCAN", "program": "dft", "energy_above_hull_meV_per_atom": 48, "magnetic_order": "none"}, "notes_on_the_results": {"notes": ["Without the coupling, neither edge is a threefold level that lies clear of the other bands, so no split-off energy is given.", "The remaining notes are on the crystal's structure and ground state.", "The crystal's relaxation moved far from the starting structure.", "Another structure of this formula, one built by analogy with a form of Mg₂Te₃O₈, in space group C2/c, lies 27 meV per atom below the crystal."]}, "run_times": {"this_property": ["r²SCAN+SOC single point with band energies (26 atoms, 36 k-points, with a search for the band edges over many further k-points): 16 s on 16 vCPUs (AMD EPYC)."]}}